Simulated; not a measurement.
{"formula": "La4OsBr4", "space_group": "C2/c", "property": "relaxed structure and formation energy", "method": {"name": "r²SCAN+rVV10", "program": "dft"}, "notes": ["A learned potential took the relaxation's first steps, and DFT finished it. No distortion of lower symmetry was looked for, except any that an order of spins or orbitals brings, so the crystal may be unstable against one.", "The values with spin–orbit coupling rest on a further run, with no atom moved. All the others leave it out.", "The hull is built from a list of measured and predicted phases of these elements, in the same method. Most of those were relaxed by a learned potential and then loosely by DFT, which in a few left the potential's cell as it was.", "In our tests the cohesive energies of 22 transition metals missed by 0.4 eV per atom on average, and a compound carries its elements' errors in proportion.", "A label such as La1 counts that element's sites, in the structure's order.", "The formation energy is relative to double hcp La, hcp Os and solid Br₂.", "Our list of phases has no other structure of this formula, so none was compared."], "caution": "Some of these results are doubtful; see the notes after them.", "values": {"formation_energy_eV_per_atom": -1.466, "energy_above_hull_meV_per_atom": 44, "cohesive_energy_eV_per_atom": 4.96, "band_gap_eV": 0.45, "gap_is_direct": false, "least_direct_gap_eV": 0.46, "density_g_per_cm3": 6.0, "volume_Å3_per_atom": 32.77, "magnetic_order": "none", "formation_energy_with_spin_orbit_eV_per_atom": -1.463, "band_gap_with_spin_orbit_eV": 0.36, "least_direct_gap_with_spin_orbit_eV": 0.36, "dimensions_of_bonding": 3, "is_polar": false, "nearest_neighbours_Å": {"La–Os": 3.03, "La–Br": 3.05}, "neighbours": {"La1": "2 Os at 3.03 and 3.06 Å, 5 Br (4 at 3.05 to 3.53 and 1 at 4.01 Å) and 6 La at 3.60 to 4.02 Å", "La2": "2 Os at 3.04 and 3.05 Å, 4 Br at 3.05 to 3.44 Å and 6 La at 3.60 to 3.96 Å [1 more Br at 4.11 Å]", "Os": "8 La at 3.03 to 3.06 Å and 2 Os at 3.34 Å", "Br1": "5 La (4 at 3.05 to 3.53 and 1 at 4.01 Å)", "Br2": "4 La at 3.05 to 3.44 Å"}, "lowest_mixture_of_other_formulas": [{"formula": "La3OsBr3", "space_group": "I4_132", "share_of_atoms": 0.778, "formation_energy_eV_per_atom": -1.483, "structure_is_by_analogy": true}, {"formula": "LaBr", "space_group": "P6_3/mmc", "share_of_atoms": 0.222, "formation_energy_eV_per_atom": -1.605, "structure_is_by_analogy": true}], "energy_above_that_mixture_meV_per_atom": 44}, "structure": {"cell": {"a": 13.301, "b": 13.281, "c": 6.68, "beta": 91.32}, "sites": [["La", "8f", 0.0801, 0.1742, 0.4984], ["La", "8f", 0.1738, 0.0798, 0.0068], ["Os", "4e", 0, -0.0005, 0.25], ["Br", "8f", 0.1102, 0.3016, 0.0402], ["Br", "8f", 0.1983, 0.3909, 0.5441]], "relaxed_in": "r²SCAN+rVV10", "before_relaxation": {"source": "a guess, made by putting other elements into another crystal's structure, and relaxing or resizing it with learned potentials", "space_group": "C2/c", "cell": {"a": 13.139, "b": 13.066, "c": 6.991, "beta": 91.72}, "sites": [["La", "8f", 0.0787, 0.1793, 0.4938], ["La", "8f", 0.1751, 0.0766, 0.0044], ["Os", "4e", 0, 0.0007, 0.25], ["Br", "8f", 0.1177, 0.3013, 0.0933], ["Br", "8f", 0.1987, 0.3873, 0.5979]]}}, "notes_on_the_results": {"notes": ["With a gap as narrow as this crystal's, r²SCAN+rVV10 can put the wrong valley lowest, as it does in Ge.", "Through its 5 Br, La1 shares edges with 5 La, and corners with 8 La (La–Br–La 63 to 168°). Through its 4 Br, La2 shares edges with 3 La, and corners with 8 La (La–Br–La 63 to 168°). That count leaves out Os.", "No lower state came from starting with parallel or opposed spins.", "The band gap is indirect, from the zone-boundary point k = (0.5, 0.5, 0) to Γ. The least direct gap lies at Γ. Here k is in the reciprocal axes of the conventional cell.", "In r²SCAN+rVV10, a gap as narrow as this crystal's is often half the real one, or less."], "on_the_method": {"known_error": "On compounds with a large volume per atom in our tests, it missed measured formation enthalpies by 0.06 eV per atom and volumes by 1.7% on average. Its competing phases and elements may have used any of our builds. Put on one zero, their energies agreed within 0.13 meV per atom in nine of ten, but about one magnetic run in fifty ended in another state."}}, "run_times": {"relaxation_and_ground_state": ["The learned potential PET-MAD, first guess at the structure, which DFT may not use (18 atoms): 11 s on 4 vCPUs (Intel Xeon).", "r²SCAN+rVV10 single point, 3 runs (18 atoms): from 6 s (64 k-points) to 24 s (24 k-points, spin-polarised, light settings) on 16 vCPUs, summing to 37 s.", "r²SCAN+rVV10 single point, 2 runs (18 atoms, 24 k-points): 21 s (light settings) and 35 s on 4 vCPUs (Intel Xeon).", "r²SCAN+rVV10 relaxation (18 atoms, 30 k-points, 9 steps): 23 s on 16 vCPUs (AMD EPYC).", "r²SCAN+rVV10 single point with band energies, 2 runs (18 atoms, 40 k-points): 8 s (bands at 27 k-points) and 35 s (bands at 76 k-points) on 16 vCPUs.", "r²SCAN+rVV10+SOC single point with band energies (18 atoms, 24 k-points, bands at 10 k-points): 44 s on 16 vCPUs (Intel Xeon).", "Together these used 44 vCPU-minutes."]}}